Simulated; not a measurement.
{"material": "Pd₃Ga₇ with Co on 2 of 6 Pd sites", "family": "alloyed compounds of solder joints and wire bonds", "design": {"compound": "Pd3Ga7", "pad_additive": "Co", "pad_percent": 30, "solder_additive": "none", "solder_percent": 40}, "formula": "Pd2CoGa7", "started_from": "a structure of the plain compound from a list of calculated crystals, which a learned potential may have relaxed", "space_group_of_that_start": "Im-3m", "method": "r²SCAN, at 0 K, with the cell and atoms relaxed and without spin–orbit coupling", "check_against_measurements": {"summary": "For plain compounds the change of volume passed its check against diffraction, where differences between two missed by 1.6 percentage points (root mean square, 106 crystals), or 2.1 for those of Fe and Co (19). So did an additive's effect on it in alloys without Fe or Co, missing by 0.8 in 10 series. The heat was compared with calorimetry on 52 crystals, and on 11 additions, whose effects it missed by 3.7 kJ for each mole of atoms, against a bar of 2.5, and the energy above rivals is unchecked.", "properties": {"change of volume": {"bar": "missed, with an error in an additive's effect of 1.01 percentage points in alloys with Fe or Co, the only ones that missed, against a bar of 1 and 1.7 for predicting no change", "least_change_taken_as_resolved": "2.2 percentage points"}, "heat of reaction": {"bar": "missed, with an error in a change of 11 kJ for each mole of atoms, against a bar of 8 and 27 for predicting no change", "least_change_taken_as_resolved": "11.1 kJ/mol of atoms"}}}, "warnings": "The compound is in the lowest of the ordered structures that were tried, which isn't always the one that is known, and it may form only when hot or under pressure. Most measured compounds of Cu, Ni, Fe and Co give out more heat than is calculated, so a positive heat needn't mean that one doesn't form. The rivals are the elements and a list of binary compounds, calculated in the same way, with no solid solutions or ternary compounds. Phonons aren't tested.", "volume_change_on_forming_from_the_solid_elements_percent": -7.83, "heat_of_formation_kJ_per_mole_of_atoms": -30.56, "energy_above_its_rivals_kJ_per_mole_of_atoms": 3.67, "rivals_lowest_mixture_by_shares_of_the_atoms": {"CoGa3": 0.4, "Pd3Ga7": 0.5, "PdGa": 0.1}, "largest_move_of_an_atom_on_relaxing_angstrom": 0.23, "largest_strain_of_the_cells_shape_percent": 0.3, "passes_the_test_of_stability": true, "test_of_stability": "On relaxing, no atom moves by over 0.6 Å and the cell's shape strains by at most 12%. The crystal also lies at most 5 kJ for each mole of atoms above its rivals, or, if the compound without additives already lies above its own rivals, at most 5 kJ more than that.", "volume_cubic_angstrom_per_atom": 16.111, "density_g_per_cm3": 7.831, "structure_before_relaxing": {"cell_angstrom": [[0.0, 6.1003, 6.1003], [4.3135, 0.0, 6.1003], [4.3135, 6.1003, 0.0]], "symbols": ["Ga", "Ga", "Ga", "Ga", "Ga", "Ga", "Ga", "Ga", "Ga", "Ga", "Ga", "Ga", "Ga", "Ga", "Co", "Co", "Pd", "Pd", "Pd", "Pd"], "fractional_positions": [[0.25, 0.5, 0.5], [0.5, 0.75, 0.25], [0.75, 0.75, 0.75], [0.5, 0.25, 0.75], [0.75, 0.5, 0.5], [0.25, 0.25, 0.25], [0.67636, 0.0, 0.32364], [-0.0, 0.32364, 0.0], [0.32364, 0.67636, 0.0], [0.0, -0.0, 0.67636], [0.32364, -0.0, 0.67636], [0.0, 0.67636, 0.0], [0.67636, 0.32364, 0.0], [-0.0, 0.0, 0.32364], [0.65567, 0.0, 0.0], [-0.0, 0.65567, 0.34433], [0.65567, 0.34433, 0.34433], [0.34433, 0.0, 0.0], [0.0, 0.34433, 0.65567], [0.34433, 0.65567, 0.65567]]}, "structure_after_relaxing": {"cell_angstrom": [[0.0, 6.09, 6.1165], [4.3252, 0.0, 6.1165], [4.3252, 6.09, 0.0]], "symbols": ["Ga", "Ga", "Ga", "Ga", "Ga", "Ga", "Ga", "Ga", "Ga", "Ga", "Ga", "Ga", "Ga", "Ga", "Co", "Co", "Pd", "Pd", "Pd", "Pd"], "fractional_positions": [[0.24536, 0.52405, 0.47595], [0.51943, 0.75439, 0.24561], [0.76887, 0.76887, 0.73113], [0.52405, 0.24536, 0.75464], [0.75439, 0.51943, 0.48057], [0.26887, 0.26887, 0.23113], [0.67741, -0.01619, 0.32259], [-0.00072, 0.31967, 0.00072], [0.30908, 0.6717, 0.01679], [-0.01679, -0.00243, 0.69092], [0.31967, -0.00072, 0.68033], [-0.01619, 0.67741, 0.01619], [0.6717, 0.30908, 0.00243], [-0.00243, -0.01679, 0.3283], [0.64841, -0.00309, 0.00309], [-0.00309, 0.64841, 0.35159], [0.65295, 0.33881, 0.34705], [0.34511, -0.00491, 0.00491], [-0.00491, 0.34511, 0.65489], [0.33881, 0.65295, 0.66119]]}, "additives_sites": "One ordered arrangement, the lowest that the learned potential PET-MAD found on relaxing candidates. It also gave the starting volume.", "unused_percentage": "Where the design's additive is \"none\", nothing is added, and the percentage beside it has no effect.", "run_times": ["search of arrangements with the learned potential PET-MAD (20 atoms): 25 s on 16 vCPUs (AMD EPYC).", "r²SCAN relaxation of the cell, 2 runs (20 atoms): 203 to 4,820 s each on 16 vCPUs (AMD EPYC, Intel Xeon).", "r²SCAN bands in the DFT code (20 atoms): 68 s on 16 vCPUs (Intel Xeon)."]}